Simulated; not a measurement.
{"formula": "MnAlO4", "space_group": "I4_1md", "property": "magnetic ground state among collinear orders", "method": {"name": "r²SCAN+U (U = 1.7 eV on Mn)", "program": "dft", "known_error": "On oxides and halides with a U in our tests, it told rightly whether a magnet has a net moment or is an antiferromagnet in 158 of 184, missed measured ordered moments by 0.3 μB on average, and gave an order to 10 of 11 that really have none. Its competing phases and elements may have used any of our builds. Put on one zero, their energies agreed within 0.13 meV per atom in nine of ten, but about one magnetic run in fifty ended in another state."}, "notes": ["The moments are spins alone, and a site's is that within a sphere whose radius is about 0.4 of its atom's shortest bond.", "A label such as O1 counts that element's sites, in the structure's order.", "The polarisation is averaged over about 0.1 eV."], "caution": "Some of these results are doubtful; see the notes after them.", "structure": {"cell": {"a": 6.2, "c": 5.708}, "sites": [["Mn", "4a", 0, 0, 0], ["Al", "4a", 0, 0, 0.4919], ["O", "8b", 0, 0.302, 0.4935], ["O", "8b", 0, 0.3046, 0.9942]], "relaxed_in": "r²SCAN+U (U = 1.7 eV on Mn)", "starting_structure": "a calculated one from the Alexandria database"}, "values": {"magnetic_order": "ferromagnetic", "kind_of_order_is_decided_in_this_method": true, "net_moment_μB_per_formula_unit": 2.0, "magnetisation_T": 0.43, "site_moments_μB": {"Mn": 2.52, "O1": -0.26, "O2": -0.17}, "spin_polarisation_at_fermi_level_percent": 99, "whole_band_gap_of_the_insulating_spin_eV": 2.61, "list_of_orders": [{"order": "parallel spins", "energy_meV_per_magnetic_atom": 0}, {"order": "spins opposed in 1/4 of the Mn–Mn pairs at 3.41 Å, half at 5.23 Å and 1/4 at 5.29 Å", "energy_meV_per_magnetic_atom": 64}, {"order": "spins opposed in 1/4 of the Mn–Mn pairs at 3.41 Å, half at 5.23 Å and 3/4 at 5.29 Å", "energy_meV_per_magnetic_atom": 77}, {"order": "spins opposed in 3/4 of the Mn–Mn pairs at 3.41 Å, half at 5.23 Å and 1/4 at 5.29 Å", "energy_meV_per_magnetic_atom": 85}, {"order": "spins opposed in all of the Mn–Mn pairs at 3.41 Å, none at 5.23 Å and all at 5.29 Å", "energy_meV_per_magnetic_atom": 96}]}, "ground_state": {"method": "r²SCAN+U", "program": "dft", "energy_above_hull_meV_per_atom": 125}, "notes_on_the_results": {"notes": ["By their coarse meshes of k-points, the list's energies can be several meV off.", "This is the lowest state found from 13 collinear starts. The list's distances and energies, per Mn, are from rougher runs with fewer k-points, on the structure relaxed from parallel spins. With the two compared states relaxed and with the full k-points, the best other state of short period (spins opposed in 1/4 of the pairs at 3.41 Å, half at 5.23 Å and 3/4 at 5.29 Å) lies 67 meV per Mn higher. An order that turns over less often, as with two layers up and two down, or unevenly, as with one spin in four, lies closer to parallel spins, at +48 meV per Mn with the full k-points, but isn't counted as the best other state. The list leaves out further states, from +92 up.", "The electrons with a U may settle in several states, and this is the lowest that a search found in this cell.", "It is a half-metal, with its gap in the minority spin.", "The crystal comes out as a metal with its U, which suits insulators: a U favours moments, and an order of charges or orbitals that would open a gap can be missed."]}}